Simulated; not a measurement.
{"formula": "NiPtGe2", "space_group": "Pmn2_1", "property": "electric field gradients and quadrupole couplings", "method": {"name": "r²SCAN", "program": "our DFT code", "known_error": "These runs use's own PAW data, which differ from the ground state's."}, "notes": ["The gradients are for atoms at rest. Vzz is the tensor's principal value of largest size. A coupling is the size of eQVzz/h, for the isotope's tabulated quadrupole moment Q (Stone, IAEA, INDC(NDS)-0833, 2021). A site's number counts its element's sites in the structure's order.", "Spin–orbit coupling is left out, which can move the gradients at and beside Pt. In our tests it moved some heavy elements' by next to nothing, and Bi's in Bi₂Se₃ by over half.", "We haven't compared a gradient at Pt with measurement, so the known error doesn't cover it."], "caution": "Some of these results are doubtful; see the notes after them.", "values": {"sites": {"Ni": {"Vzz_1e21_V_per_m2": -1.92, "asymmetry": 0.33, "isotope": "61Ni", "quadrupole_coupling_size_MHz": 7.52, "highest_NQR_line_MHz": 3.83}, "Pt": {"Vzz_1e21_V_per_m2": 8.47, "asymmetry": 0.62, "Vzz_axis": "along a"}, "Ge1": {"Vzz_1e21_V_per_m2": -8.3, "asymmetry": 0.99, "isotope": "73Ge", "quadrupole_coupling_size_MHz": 39.3, "highest_NQR_line_MHz": 6.0}, "Ge2": {"Vzz_1e21_V_per_m2": 6.51, "asymmetry": 0.73, "isotope": "73Ge", "quadrupole_coupling_size_MHz": 30.9, "highest_NQR_line_MHz": 4.91}}}, "structure": {"cell": {"a": 3.615, "b": 5.519, "c": 6.006}, "sites": [["Ni", "2a", 0, 0.2511, 0], ["Pt", "2a", 0, 0.7444, 0.1159], ["Ge", "2a", 0, 0.0588, 0.3941], ["Ge", "2a", 0, 0.5695, 0.7167]], "relaxed_in": "r²SCAN", "starting_structure": "a calculated one from the Open Quantum Materials Database"}, "ground_state": {"method": "r²SCAN", "program": "our DFT code", "energy_above_hull_meV_per_atom": 24, "magnetic_order": "none"}, "notes_on_the_results": {"notes": ["By Löwdin's projections in our DFT code, Pt's d orbitals hold 8.94 electrons, and dxy + dx²−y² − (dxz + dyz)/2 − dz² is −0.02, with z along the axis of Vzz. These counts move charge from anions to cations, so they compare only between sites with like neighbours, and to about 0.03 electron. A positive imbalance makes Vzz more positive, but uneven p orbitals, which aren't counted, often outweigh it.", "The gradient at Pt is what is left of large parts that cancel.", "The gradient at Ni is less sure than the known error says. In our repeats of gradients over 0.3 × 10²¹ V/m² that passed our other checks, our DFT code's and VASP's sizes differed by over a quarter at 17 of 48 sites of Ni, against 4% of the sites of most other elements.", "At Ni, Ge1 and Ge2, a coarser mesh of k-points may change the gradient by up to a quarter, or by 0.04 × 10²¹ V/m² where it is small.", "Where the asymmetry is near 1, Vzz's sign and axis say little.", "The remaining notes are on the crystal's structure and ground state.", "The crystal lies 24 meV per atom above another structure of this formula, one from OQMD in space group P2_1/m."]}, "run_times": {"this_property": ["Our DFT code, r²SCAN single point with electric field gradients (8 atoms, 3,300 k-points): 4.1 min on 4 vCPUs (Intel Xeon).", "Our DFT code, r²SCAN single point with electric field gradients on a coarser k-mesh as a check (8 atoms, 1,584 k-points): 1.9 min on 4 vCPUs (Intel Xeon).", "Our DFT code, r²SCAN single point (8 atoms, 672 k-points): 1.8 min on 4 vCPUs (Intel Xeon).", "Together these used 31 vCPU-minutes."]}}